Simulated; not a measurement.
{"formula": "KGa(SO4)2", "space_group": "C2/m", "property": "refractive index and optical absorption", "method": {"name": "r²SCAN by independent particles, moved to HSE06's gap, without excitons, local fields, phonons or spin–orbit coupling", "program": "dft", "known_error": "In our tests on 54 crystals with direct gaps over 1.2 eV, it missed the refractive index measured below the gap by 3% on average, while Abbe numbers were about a quarter too high, and absorption near the edge was often only half the measured."}, "notes": ["The onsets share the error of HSE06's gap. In our tests on 19 crystals other than halides to which it gave over 6 eV, HSE06 missed the measured gap, mostly an edge of absorption, by 0.65 eV on average, and was usually too narrow.", "The remaining notes are on the crystal's structure and ground state.", "The gap in r²SCAN is typically 20 to 30% too narrow, by our tests."], "values": {"refractive_index_at_long_wavelengths": 1.58, "electronic_permittivity": 2.5, "refractive_index_at_589_nm": 1.59, "refractive_index_at_589_nm_by_polarisation": {"nearly perpendicular to the bc plane": 1.58, "along b": 1.59, "at 9° from c": 1.61}, "birefringence_at_long_wavelengths": 0.023, "birefringence_at_589_nm": 0.024, "abbe_number": 80, "onset_of_direct_absorption_at_1_per_μm_eV": 7.56, "onset_above_band_gap_eV": 0.78, "onset_of_direct_absorption_at_10_per_μm_eV": 7.8, "direct_absorption_at_589_nm_per_μm": 0, "efficiency_of_an_ideal_solar_cell_0.5_μm_thick_by_direct_absorption_percent": 0.0}, "structure": {"cell": {"a": 8.009, "b": 5.112, "c": 7.853, "beta": 95.68}, "sites": [["K", "2a", 0, 0, 0], ["Ga", "2c", 0, 0, 0.5], ["S", "4i", 0.3736, 0, 0.6976], ["O", "4i", 0.2406, 0, 0.5533], ["O", "4i", 0.3136, 0, 0.8652], ["O", "8j", 0.0189, 0.264, 0.3199]], "relaxed_in": "r²SCAN", "starting_structure": "a calculated one, made by putting other elements into a structure from the Materials Project or the Crystallography Open Database and relaxing it with the learned potential PET-OMat"}, "ground_state": {"method": "r²SCAN", "program": "dft", "energy_above_hull_meV_per_atom": 0, "magnetic_order": "none"}, "notes_on_the_results": {"notes": ["Every transition is moved up by 1.27 eV, which makes the least direct gap 6.89 eV, as in HSE06. The band gap in HSE06 is 6.78 eV, and without phonons nothing is absorbed between the two.", "The transition across r²SCAN's least direct gap, at Γ, is forbidden or nearly so: its Kane energy 2|p|²/m is under 0.01 eV. The first transition at that point whose mean Kane energy is 1 eV or more lies 1.92 eV higher.", "Direct absorption that is under 1 per μm, but can still matter in a thick piece, begins at the least direct gap of 6.89 eV.", "Some polarisation reaches 1 per μm at 7.43 eV, and at 7.73 eV all of them do, a spread of 0.30 eV. The first polarisation lies along b and the last at 46° from c, 90° apart.", "Up to 14 eV, the mean ε₂, smoothed by 0.1 eV, has peaks of 0.77 at 8.1 eV, 1.2 at 9.3 eV and 3.8 at 12.0 eV."]}, "run_times": {"this_property": ["HSE06 single point with band energies (12 atoms, 36 k-points, bands at 4 k-points): 12 s on 16 vCPUs (AMD EPYC).", "r²SCAN single point with independent-particle optics (12 atoms, 108 k-points, 79 bands, k·p interpolation between the k-points): 32 s on 4 vCPUs (AMD EPYC).", "r²SCAN single point with independent-particle optics (12 atoms, 108 k-points, 1 k-point for the optics, 25 empty bands): 12 s on 4 vCPUs (AMD EPYC).", "Together these used 6.1 vCPU-minutes."]}}